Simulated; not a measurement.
{"formula": "LiGaO2", "space_group": "Pna2_1", "property": "an insulator's band gap by Slater's half-occupation idea, a semilocal stand-in for GW", "method": {"name": "the DFT-1/2 method, starting from the crystal as relaxed in r²SCAN", "program": "VASP 6.6.1; Quantum ESPRESSO 7.5 for the free atoms' tabulated potentials", "run_in": "PBEsol-1/2", "in_general": "Ferreira, Marques and Teles's method (2008) adds to PBEsol the change in an atom's potential on losing half an electron, cut off to give the widest gap. It is self-consistent, without spin–orbit coupling. Against Tran and Blaha's measured gaps (2017), ours average 0.3 eV too wide for 32 semiconductors (at worst 1.0), and too narrow for five wide-gap oxides (0.5), seven wide-gap halides (1.0), and copper(I) oxide and halides (0.9). Quantum ESPRESSO's atomic code gives that change in the potential, and VASP the levels. Our own scripts trim the change, add it to the PAW data, choose the shells and radii, and find the band edges.", "caveats": ["Its base functional and its rule for d shells were kept here partly because the alternatives overshot measured gaps further, and this crystal may have been among those compared."]}, "values": {"band_gap_in_PBEsol-1/2_in_eV": 5.63, "excess_of_the_least_direct_gap_over_the_band_gap_in_PBEsol-1/2_in_eV": 0}, "structure": {"cell": {"a": 5.394, "b": 6.35, "c": 5.007}, "sites": [["Li", "4a", 0.0821, 0.1243, 0], ["Ga", "4a", 0.0828, 0.6261, -0.0042], ["O", "4a", 0.07, 0.6133, 0.6258], ["O", "4a", 0.0911, 0.1374, 0.6053]], "relaxed_in": "r²SCAN", "starting_structure": "a measured one from the Crystallography Open Database"}, "notes_on_the_results": {"notes": ["Band gap in PBEsol-1/2, by VASP, on the structure that r²SCAN gave: 5.63 eV, direct, at Γ.", "In plain PBEsol, the valence top's projection on the atoms' orbitals is 89% O p. Half an electron was taken from O 2p.", "The radius was scanned on a coarser k-mesh, where plain PBEsol gives a gap of 3.32 eV. With O 2p's potential cut off at 1.24, 1.45 and 1.70 Å, the gap is 5.36, 5.63 and 5.40 eV, so 1.46 Å was taken, at the peak of a curve through those.", "With the correction, the projection is 88% O p and 10% Ga d at the valence top, and 50% Ga s, 30% O s and 17% O p at the conduction bottom. Only 56% of the bottom projects on the atoms' orbitals, so much of it lies outside their spheres, which those shares don't show.", "Band gap in r²SCAN itself, by our DFT code in the ground state: 3.97 eV, direct, at Γ."]}, "run_times": {"this_calculation": ["VASP, PBEsol-1/2 ground state and band-edge search, with the coarser runs that choose the correction (16 atoms, 54 k-points): 2.0 min on 16 vCPUs (AMD EPYC)."]}}